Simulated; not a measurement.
{"formula": "Rb2AuHCl6", "space_group": "I4/mmm", "property": "refractive index and optical absorption", "method": {"name": "r²SCAN+rVV10 by independent particles, moved to HSE06's gap, without excitons, local fields, phonons or spin–orbit coupling", "program": "dft", "known_error": "In our tests on 54 crystals with direct gaps over 1.2 eV, it missed the refractive index measured below the gap by 3% on average, while Abbe numbers were about a quarter too high, and absorption near the edge was often only half the measured."}, "notes": ["If p, d or f levels of Au form a band edge, spin–orbit coupling mixes them, which can brighten a weak or forbidden transition, though not one that parity forbids.", "If this gap lies between the filled and the empty d levels of Au, excitations within that shell can absorb light far below it.", "The onsets share the error of HSE06's gap. In our one test on a compound with trivalent Cu, Ag or Au, the mixed-valent AgO, HSE06's gap was a few tenths of an eV narrower than the measured one, though it often overstates other metals' gaps between d levels.", "Coordinates of k are in the reciprocal axes of the conventional cell.", "The remaining notes are on the crystal's structure and ground state.", "In our tests on compounds of Rh, Ir, Pd, Pt or Au with oxygen or a halogen, the gap in r²SCAN+rVV10 was typically 30 to 50% narrower than HSE06's, which may itself be too wide."], "structure": {"cell": {"a": 7.421, "c": 9.385}, "sites": [["Rb", "4d", 0, 0.5, 0.25], ["Au", "2a", 0, 0, 0], ["H", "2b", 0, 0, 0.5], ["Cl", "4e", 0, 0, 0.3334], ["Cl", "8h", 0.2192, 0.2192, 0]], "relaxed_in": "r²SCAN+rVV10", "starting_structure": "a calculated one from the Alexandria database"}, "values": {"refractive_index_at_long_wavelengths": 1.92, "electronic_permittivity": 3.69, "refractive_index_at_589_nm": 2.04, "refractive_index_at_589_nm_by_polarisation": {"across c": 2.15, "along c": 1.81}, "birefringence_at_long_wavelengths": 0.223, "birefringence_at_589_nm": 0.338, "abbe_number": null, "onset_of_direct_absorption_at_1_per_μm_eV": 2.84, "onset_above_band_gap_eV": 0.22, "onset_of_direct_absorption_at_10_per_μm_eV": 3.15, "direct_absorption_at_589_nm_per_μm": 0, "efficiency_of_an_ideal_solar_cell_0.5_μm_thick_by_direct_absorption_percent": 6.3}, "ground_state": {"method": "r²SCAN+rVV10", "program": "dft", "energy_above_hull_meV_per_atom": 6, "magnetic_order": "none"}, "notes_on_the_results": {"notes": ["Every transition is moved up by 0.83 eV, which makes the least direct gap 2.68 eV, as in HSE06. The band gap in HSE06 is 2.62 eV, and without phonons nothing is absorbed between the two.", "The transition across r²SCAN+rVV10's least direct gap, at the zone-boundary point k = (0.5, 0.5, 0.5), is weak: its Kane energy 2|p|²/m is 0.02 eV, as a mean over polarisations (0.00 across c and 0.06 along c). The first transition at that point whose mean Kane energy is 1 eV or more lies 0.51 eV higher.", "The polarisations' onsets lie close together: their spread, from where one reaches 1 per μm to where all do, is 0.03 eV.", "Up to 10 eV, the mean ε₂, smoothed by 0.1 eV, has peaks of 5.8 at 3.4 eV, 5.1 at 5.8 eV and 4.4 at 7.2 eV.", "The mean index rises by 0.1447 from 656 to 486 nm, for an Abbe number of 7.2, which doesn't count, since the crystal absorbs at or near those wavelengths.", "Sunlight (AM1.5G) offers 4.8 mA/cm² above the band gap of 2.62 eV, of which a film 500 nm thick on a mirror, with no reflection at its front, absorbs 3.0 by direct transitions. With only the radiative loss of a perfect absorber with that gap, a film's efficiency would be 6.3%.", "In hindsight, the test on AgO probably shows no error of HSE06's."]}, "run_times": {"this_property": ["HSE06 single point with band energies (10 atoms, 45 k-points, bands at 5 k-points): 22 s on 16 vCPUs (Intel Xeon).", "r²SCAN+rVV10 single point with independent-particle optics (10 atoms, 75 k-points, 88 bands, k·p interpolation between the k-points): 34 s on 4 vCPUs (Intel Xeon).", "r²SCAN+rVV10 single point with independent-particle optics (10 atoms, 75 k-points, 1 k-point for the optics, 19 empty bands): 25 s on 4 vCPUs (Intel Xeon).", "Together these used 9.8 vCPU-minutes."]}}